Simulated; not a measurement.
{"formula": "TaON", "space_group": "C2/m", "property": "band gap", "method": {"name": "HSE06, without phonons or spin–orbit coupling, but for the values that name the coupling", "program": "dft", "known_error": "In our tests on 25 oxides of early transition metals to which it gave 2 to 4 eV, HSE06 missed the measured gap, mostly an edge of absorption, by 0.4 eV on average, and was usually too wide."}, "notes": ["HSE06's band edges were sought on its k-mesh, at points where the ground state's bands lie at or near their edges, and where its own levels pointed to a narrower gap. So a place that symmetry doesn't fix is usually taken from those bands, and is only rough.", "The change that spin–orbit coupling makes to the gap is from HSE06 made self-consistent with it.", "Coordinates of k are in the reciprocal axes of the conventional cell.", "The remaining notes are on the crystal's structure and ground state.", "A real form can lie above another if it is made at high pressure or temperature. DFT can also misrank two forms, as r²SCAN puts rutile above anatase, and hcp Co above bcc."], "structure": {"cell": {"a": 13.062, "b": 3.857, "c": 6.722, "beta": 107.68}, "sites": [["Ta", "4i", 0.1023, 0, 0.2078], ["Ta", "4i", 0.1885, 0, 0.8049], ["O", "4i", 0.1403, 0, 0.5065], ["O", "4i", 0.3649, 0, 0.7893], ["N", "4i", 0.0543, 0, 0.863], ["N", "4i", 0.2586, 0, 0.1476]], "relaxed_in": "r²SCAN", "starting_structure": "a measured one from the Crystallography Open Database"}, "values": {"band_gap_eV": 3.41, "gap_type": "indirect", "valence_top_at": "near k = (0, 0.33, 0)", "conduction_bottom_at": "near k = (0.21, 0, 0.21)", "least_direct_gap_eV": 3.66, "least_direct_gap_at": "near k = (0, 0.39, 0)", "band_gap_with_spin_orbit_eV": 3.4, "least_direct_gap_with_spin_orbit_eV": 3.66}, "measured": ["The measured optical gap is about 2.15 eV, at an unstated temperature, taken here to be of the form with space group C2/m (quoted by Lüdtke et al., Inorganic Chemistry, 2014).", "A measured optical gap includes the effect of vibrations, which usually narrow it, by as much as 1 eV in the widest gaps. The exciton's binding lowers it too, and only some calculations include that. It can lie above a calculated one where the gap is indirect or forbidden, or where it is read from a Tauc plot, which depends on the kind of transition that is assumed.", "Measured: band gap 2.03 eV (powder, optical).", "Measured: smallest direct gap 2.59 eV (powder, optical)."], "ground_state": {"method": "r²SCAN", "program": "dft", "energy_above_hull_meV_per_atom": 42, "band_gap_eV": 2.64, "band_gap_with_spin_orbit_eV": 2.63, "magnetic_order": "none"}, "notes_on_the_results": {"notes": ["The remaining notes are on the crystal's structure and ground state.", "The crystal lies 42 meV per atom above another structure of this formula, a measured one (COD 1525454) in space group P2_1/c."]}, "run_times": {"this_property": ["HSE06 single point with band energies, 2 runs (12 atoms): 29 s (30 k-points, bands at 2 k-points) and 74 s (72 k-points, bands at 7 k-points) on 16 vCPUs (AMD EPYC).", "HSE06+SOC single point with band energies (12 atoms, 30 k-points, bands at 2 k-points): 2.5 min on 16 vCPUs (AMD EPYC).", "Together these used 67 vCPU-minutes."]}}